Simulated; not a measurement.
{"formula": "BaSeS2", "space_group": "P-42_1m", "property": "orbital make-up of the electronic states", "method": {"name": "r²SCAN+rVV10, with Löwdin's projections of the states", "program": "our DFT code", "known_error": "In our tests on 61 crystals, our DFT code and VASP agreed within 0.05 eV on a centre and 1 point on a share nine times in ten, but another choice of orbitals often changes a share by 10 to 60% of itself, and typically moves a centre by 0.1 eV, or by 0.3 for an early metal's d and 0.7 for a metal's p."}, "notes": ["Our DFT code projects the states on free atoms' orbitals, made orthogonal by Löwdin's method, and our own script averages over energy, so counts and shares are approximate.", "A shell's centre is the mean energy of the middle 80% of its filled states, over all its element's atoms, and its marks are the means around their 10% and 90% points. Its count includes its share of the bonds, so a formally empty shell has one too.", "Energies are from the valence-band top, and states are counted down to −17 eV. A shell may have gaps between its marks, so its centre is a mean and needn't be a level. Weight in a distant band can pull a mark far out, and the centre too.", "The shares of the highest filled and the lowest empty state are means over any states that are degenerate with them. Those within 0.3 eV can differ, since a flatter band nearby can outweigh that state.", "The rest of the states lies in shells that aren't named, such as most elements' outer s, or in no orbital, as between the atoms. Most metals' empty p shells aren't projected on, so their neighbours' counts and shares take in part of that weight.", "The empty d shell of Ba is projected on for the shares, and not for the counts.", "The d shell of Ba is wide enough to take in part of the neighbours' states, so its weight in the filled states can be too high.", "These states are calculated without spin–orbit coupling, which would split Ba 5p and Se 4p.", "The remaining notes are on the crystal's structure and ground state.", "The gap in r²SCAN+rVV10 is typically 20 to 30% too narrow, by our tests."], "values": {"filled_shells": {"Ba 5p": {"electrons_per_atom": 6.0, "centre_eV": -12.37, "lower_mark_eV": -13.1, "upper_mark_eV": -11.6}, "Se 4p": {"electrons_per_atom": 4.1, "centre_eV": null, "lower_mark_eV": null, "upper_mark_eV": -0.4}, "S 3p": {"electrons_per_atom": 4.8, "centre_eV": -2.42, "lower_mark_eV": -5.8, "upper_mark_eV": -0.7}}, "shares_within_0.3_eV_of_the_valence_band_top_percent": {"S 3p": 56, "Se 4p": 33, "Ba 5d": 8, "the rest": 3}, "shares_within_0.3_eV_of_the_conduction_band_bottom_percent": {"S 3p": 39, "Se 4p": 25, "Ba 5d": 19, "the rest": 17}, "shares_of_the_highest_filled_state_percent": {"S 3p": 59, "Se 4p": 37, "the rest": 3}, "shares_of_the_lowest_empty_state_percent": {"S 3p": 36, "Ba 5d": 24, "Se 4p": 22, "the rest": 18}}, "structure": {"cell": {"a": 7.051, "c": 4.088}, "sites": [["Ba", "2a", 0, 0, 0], ["Se", "2c", 0, 0.5, 0.1783], ["S", "4e", 0.1855, 0.6855, 0.4838]], "relaxed_in": "r²SCAN+rVV10", "starting_structure": "a calculated one from the Open Quantum Materials Database"}, "ground_state": {"method": "r²SCAN+rVV10", "program": "our DFT code", "energy_above_hull_meV_per_atom": 0, "magnetic_order": "none"}, "notes_on_the_results": {"notes": ["Part of Se 4p lies far down, among the s bands, which pull its lower mark down to −9.0 eV, and can pull its centre too, which comes out at −3.60 eV, so neither is given as a value.", "The highest energy at which Ba 5p holds most of the states is −11.49 eV, and the next band begins 0.75 eV above that."]}, "run_times": {"this_property": ["Our DFT code, r²SCAN+rVV10 single point with density of states, 2 runs (8 atoms, 96 k-points, 896-point k-mesh for the density of states): 17 to 18 s each on 16 vCPUs (AMD EPYC).", "Of these, the runs added for the analysis of the shells (methods run: r²SCAN+rVV10) used 4.5 vCPU-minutes.", "Of these, the runs added for the analysis of the band edges (methods run: r²SCAN+rVV10) used 4.8 vCPU-minutes.", "A calculation may also rest on runs that weren't added for it."]}}